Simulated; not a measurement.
{"formula": "ZnGa15", "space_group": "P-6m2", "property": "plasma frequency and Fermi velocity", "method": {"name": "r²SCAN", "program": "The DFT code and BoltzTraP2 26.3.1", "known_error": "In our tests on 28 metals, its plasma frequencies missed the measured ones by 13% in the median and were mostly too high, most of all in the magnets Fe and FeSn, at 1.7 and 2.6 times the measured."}, "notes": ["BoltzTraP2 interpolated the bands from 7200 irreducible k-points. The sums over the Fermi surface are at 300 K, without spin–orbit coupling. The plasma frequency is Drude's, unscreened. All electrons are taken to have one mean free path λ, which isn't calculated. Correlations that make electrons heavier are left out."], "values": {"plasma_frequency_eV": 8.5, "rms_fermi_velocity_1e5_m_per_s": 11.4, "resistivity_times_mean_free_path_1e-16_ohm_m2": 8.25, "lowest_plasma_frequency_eV": 8.1, "highest_plasma_frequency_eV": 9.25, "resistivity_times_mean_free_path_along_best_axis_1e-16_ohm_m2": 7.28, "resistivity_times_mean_free_path_along_worst_axis_1e-16_ohm_m2": 8.83}, "structure": {"cell": {"a": 6.504, "c": 8.077}, "sites": [["Zn", "1a", 0, 0, 0], ["Ga", "1b", 0, 0, 0.5], ["Ga", "2h", "1/3", "2/3", 0.2911], ["Ga", "3j", 0.4827, 0.5173, 0], ["Ga", "3k", 0.5234, 0.4766, 0.5], ["Ga", "6n", 0.8377, 0.1623, 0.2368]], "relaxed_in": "r²SCAN", "starting_structure": "a calculated one from the Alexandria database"}, "ground_state": {"method": "r²SCAN", "program": "dft", "energy_above_hull_meV_per_atom": 164, "magnetic_order": "none"}, "notes_on_the_results": {"notes": ["The plasma frequency is 8.10 eV in the ab plane and 9.25 along c, with a root mean square of 8.50. On their own k-mesh, these sums have 0.39 states per eV and atom at the Fermi level.", "The resistivity times λ is 8.83 × 10⁻¹⁶ Ω m² in the ab plane and 7.28 along c, with a harmonic mean of 8.25."]}, "run_times": {"this_property": ["r²SCAN single point with band energies, 18 runs (16 atoms, 180 k-points): from 10 s (bands at 32 k-points) to 3.5 min (bands at 1,440 k-points) on 16 vCPUs (Intel Xeon), summing to 29 min.", "BoltzTraP2, band interpolation and Boltzmann transport, 6 runs (16 atoms): from 19 s (8 bands, 32 irreducible k-points) to 89 s (10 bands, 2,618 irreducible k-points) on 4 vCPUs (Intel Xeon), summing to 3.4 min.", "BoltzTraP2, band interpolation and Boltzmann transport (16 atoms, 10 bands, 7,200 irreducible k-points): 5.9 min on 32 vCPUs (Intel Xeon).", "Together these used 11 vCPU-hours."]}}